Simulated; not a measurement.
{"property": "charge levels of a point defect", "host": "α-Al₂O₃", "formula": "Al2O3", "space_group": "R-3c", "defect": "Cl on a site of O", "symbol": "Cl_O", "method": "The defects' values and the gaps are calculated by DFT, and not measured. The main ones are the hybrid HSE06's, with PBE0's and r²SCAN's beside them where those were obtained. The program is the DFT code, a plane-wave PAW code, at 420 eV, with one mean-value k-point in each supercell. In every functional the cell is held at r²SCAN's lattice, and the host's sites and the distances between them are r²SCAN's. At each charge r²SCAN relaxed many starts in the small cell (sites, bonds made or broken, spins and random moves), and the best of those in the main cell. HSE06 then relaxed the best few at the charges that might be stable, with further starts where a carrier might settle on one atom. PBE0, whose gap is wider, relaxed HSE06's lowest states again. Charged cells have Kumagai and Oba's correction (Phys. Rev. B 89, 195205), by our own code, with the static permittivity. Band edges are the perfect crystal's in the same functional, a hybrid's from a coarse mesh plus r²SCAN's change to a fine one, and they aren't shifted to the measured gap. As a check of the size, r²SCAN's lowest structures were relaxed again in the large cell. There is no spin–orbit coupling, dispersion term or vibrational energy. Each run's spin is collinear and fixed. Open shells with no net spin were tried only on dangling bonds in a covalent crystal, or where some moments had turned over by themselves. Holes on separate anions were mostly tried only with parallel spins, so their net spin is undecided.", "known_error": "Against 60 measured levels of pairs, most of them in Si and none a deep one in an oxide, this method's HSE06 missed by 0.09 eV on average and by at most 0.42, so close levels or spins may be in the wrong order, and 14 of the 60 came out metastable or at or beyond a band's edge. Against 18 measured binding energies HSE06 missed by 0.21 eV on average and by at most 0.74, nearly always binding too strongly. Other functionals' values weren't checked against measurements. Levels in wide-gap oxides and nitrides are probably less sure, since they move with the share of exact exchange. The large cell moved about 95% of r²SCAN's levels and bindings by 0.09 eV or less, though it tends to move a layered host's further. Searching 61 defects again, with three times the random moves, found a lower state in HSE06 for 5 of them, by 0.2 to 0.5 eV, and at 7 of 183 stable charges.", "definitions": "Each charge has the lowest sites, shape and spin that were found for it, so a level may join states on unlike sites. Levels are thermodynamic. Stable charges, structures and unlabelled values are HSE06's. A level at or just beyond an edge is of a localised state, and may lie inside the real gap, above all where HSE06's is too narrow. Another functional's values are for the same charges, from its own valence band, and may lie outside its own gap. They're left out where no such state was obtained in it, or its lowest isn't counted. A state isn't counted if a carrier has over 30% of its weight spread on the far half of the atoms, so shallow, hydrogen-like levels are missing, and such a donor or acceptor shows as charged across the gap. Nor is one in which the host breaks down at an extreme charge, by joining its anions with more holes than the parts bring or by further atoms leaving their sites, though most that have a milder charge's shape do count, as do most pairs with v_O at +2. Such states weren't searched in full. A state's energy is its cell's less the perfect cell's, with its electrons exchanged at the valence band's top and no reservoir for its atoms. Its nearest atoms are in Å from its middle. An atom's moment is the spin in its share of the cell, which can be a neighbour's dangling bond's. A small v is a vacancy.", "notes_with_values_in_HSE06_unless_they_name_another_method": ["Some of these results are doubtful; see the notes after them."], "band_gap_eV": {"HSE06": 8.11, "PBE0": 8.86, "r2SCAN": 7.14}, "stable_charges_in_HSE06": [1, -1], "charge_transition_levels": [{"transition": "(+1/-1)", "above_valence_band_eV": {"HSE06": 7.79, "PBE0": 8.17, "r2SCAN": 7.09, "r2SCAN_in_the_large_cell": 7.08}, "below_conduction_band_in_HSE06_eV": 0.32}], "levels_of_metastable_charges_between": [{"transition": "(0/-1)", "above_valence_band_eV": {"HSE06": 7.27, "PBE0": 7.66, "r2SCAN": 6.64, "r2SCAN_in_the_large_cell": 6.63}, "below_conduction_band_in_HSE06_eV": 0.84}], "states": [{"method": "HSE06", "charge": 2, "stable_for_fermi_levels_eV": null, "net_spin_μB": 1, "structure": "One Cl lies 0.30 Å from a 4-fold site of O, with 4 Al at 2.13 to 2.41 Å and 8 O at 2.54 to 2.76 Å. Its largest moments, in μB, are 0.70 on O and 0.10 on Cl.", "energy_eV": {"HSE06": -513.028}, "of_which_Kumagai_Oba_correction_eV": 0.825}, {"method": "HSE06", "charge": 1, "stable_for_fermi_levels_eV": [0.0, 7.79], "net_spin_μB": 0, "structure": "One Cl lies on a 4-fold site of O, with 4 Al at 2.13 to 2.26 Å and 8 O at 2.65 to 2.76 Å.", "energy_eV": {"HSE06": -513.25}, "of_which_Kumagai_Oba_correction_eV": 0.253, "nearest_atoms": ["Cl 0.00 0.00 0.00", "Al 0.93 -1.63 -1.01", "Al -1.88 -0.01 1.01", "Al 0.83 1.52 1.45", "Al 0.90 1.48 -1.45"]}, {"method": "HSE06", "charge": 0, "stable_for_fermi_levels_eV": null, "net_spin_μB": 1, "structure": "One Al lies between the sites, with 3 O at 1.77 to 1.79 Å and 1 Cl at 2.67 Å. One Cl lies on a 4-fold site of O, with 4 Al at 2.14 to 2.67 Å and 6 O at 2.63 to 2.75 Å. A 6-fold site of Al is empty, 1.05 Å from the Al and 1.90 Å from the Cl. Those two atoms are 2.67 Å apart. Its largest moments, in μB, are 0.37 on Al.", "energy_eV": {"HSE06": -504.943}, "of_which_Kumagai_Oba_correction_eV": 0}, {"method": "HSE06", "charge": -1, "stable_for_fermi_levels_eV": [7.79, 8.11], "net_spin_μB": 0, "structure": "One Al lies between the sites, with 3 O at 1.80 to 1.83 Å. One Cl lies on a 4-fold site of O, with 3 Al at 2.14 to 2.22 Å and 6 O at 2.63 to 2.76 Å. A 6-fold site of Al is empty, 1.26 Å from the Al and 1.88 Å from the Cl. Those two atoms are 2.84 Å apart.", "energy_eV": {"HSE06": -497.676}, "of_which_Kumagai_Oba_correction_eV": 0.078, "nearest_atoms": ["Al 0.21 0.43 1.23", "Cl -0.45 -0.86 -1.21", "O 1.03 1.98 0.82", "O 1.22 -1.04 0.86", "O -1.59 0.32 0.89", "Al -2.40 -0.96 -0.35", "O -0.49 1.79 -1.51", "Al 0.34 -2.51 -2.34", "O 1.81 0.45 -1.52", "Al 0.34 0.58 -2.69", "Al 0.24 0.44 3.64"]}, {"method": "HSE06", "charge": -2, "stable_for_fermi_levels_eV": null, "net_spin_μB": 1, "structure": "One Cl lies on a 4-fold site of O, with 4 Al at 2.13 to 2.62 Å and 6 O at 2.66 to 2.75 Å. Of the host's other atoms, these have drawn together: Al–Al from 3.85 to 2.45 Å. Of the host's other atoms, these have drawn apart: O–Al from 1.97 to 2.92 Å and Al–O from 1.97 to 2.92 Å. Its largest moments, in μB, are 0.43 on Al and 0.10 on Cl.", "energy_eV": {"HSE06": -488.762}, "of_which_Kumagai_Oba_correction_eV": 0.466}], "search": {"charges_tried": [-3, -2, -1, 0, 1, 2, 3], "r2SCAN_relaxations_in_the_small_cell": 379, "r2SCAN_relaxations_in_the_main_cell": 35, "HSE06_relaxations": 11}, "host_crystal": {"lattice": "relaxed in r²SCAN", "primitive_cell_Å": ["-4.7587 0.0000 0.0000", "2.3794 -4.1212 0.0000", "-2.3794 1.3737 4.3315"], "atoms_Å": ["Al -4.7587 0.0000 1.9243", "Al 0.0000 -2.7474 2.4072", "Al -2.3794 -1.3737 0.2415", "Al -2.3794 -1.3737 4.0901", "O -3.3008 0.0000 3.2487", "O -1.4579 -2.7474 1.0829", "O -3.1083 -2.8586 3.2487", "O -1.6504 0.1112 1.0829", "O -0.7289 -1.2626 3.2487", "O -4.0298 -1.4849 1.0829"], "static_permittivity_in_r2SCAN_xx_yy_zz": [9.3, 9.3, 11.3], "supercells": {"small": {"atoms": 80, "nearest_image_Å": 9.5}, "main": {"atoms": 190, "nearest_image_Å": 12.7, "matrix": [[-2, -3, -1], [0, 2, -1], [3, 0, -1]], "k_point": [0.23, -0.23, -0.25]}, "large": {"atoms": 380, "nearest_image_Å": 16.1}}}, "notes_on_the_results": {"notes_with_values_in_HSE06_unless_they_name_another_method": ["Cl_O(-1) has more of the host's atoms off their sites than at +1, so its further carriers may be held by the rearranged host as much as by the defect."]}, "run_times": ["search of many r²SCAN relaxations, four at a time, in the small cell, 7 runs (80 atoms): 304 to 1,157 s each on 16 vCPUs (AMD EPYC).", "r²SCAN relaxation, in the main cell, 36 runs: 32 to 174 s each on 8 vCPUs (AMD EPYC).", "HSE06 band edges, in the primitive cell (10 atoms): 9 s on 32 vCPUs (AMD EPYC).", "r²SCAN band edges, in the primitive cell, 2 runs (10 atoms): 8 to 29 s each on 32 vCPUs (AMD EPYC).", "HSE06 relaxation, in the main cell, 12 runs: 5 to 17 s each on one H100.", "r²SCAN relaxation, in the large cell: 32 s on 32 vCPUs (AMD EPYC).", "r²SCAN relaxation, in the large cell, 3 runs: 5 to 9 s each on one H100.", "PBE0 relaxation, in the main cell, 5 runs: 5 to 8 s each on one H100.", "PBE0 band edges, in the primitive cell (10 atoms): 10 s on 32 vCPUs (AMD EPYC)."]}